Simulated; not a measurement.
{"formula": "Sc2(SO4)3", "space_group": "R-3c", "property": "Bader charges", "method": {"name": "r²SCAN, with Bader's analysis of the density", "program": "our DFT code", "known_error": "In our tests on over 100 crystals, our DFT code's and VASP's mean charges of an element differed by 0.01 e in the median, and by about 0.3 e at most, in perchlorates, where our DFT code's match a calculation with all the electrons."}, "notes": ["A Bader charge is not an oxidation state: in a salt it's usually smaller, and in an alloy it also counts how the atoms share the space.", "Our own script averages the atoms' charges, and gives any maximum of the density on a bond between two like atoms of a non-metal or metalloid to those atoms.", "The remaining notes are on the crystal's structure and ground state.", "The gap in r²SCAN is typically 20 to 30% too narrow, by our tests."], "structure": {"cell": {"a": 8.791, "c": 22.628}, "sites": [["Sc", "12c", 0, 0, 0.1438], ["S", "18e", 0.2865, 0, 0.25], ["O", "36f", 0.0284, 0.206, 0.9084], ["O", "36f", 0.0286, 0.2055, 0.1974]], "relaxed_in": "r²SCAN", "starting_structure": "a measured one from the Crystallography Open Database"}, "values": {"mean_charges_e": {"Sc": 2.25, "S": 4.17, "O": -1.42}, "mean_basin_volumes_Å3": {"Sc": 8.3, "S": 3.4, "O": 16.6}}, "ground_state": {"method": "r²SCAN", "program": "our DFT code", "energy_above_hull_meV_per_atom": 0, "magnetic_order": "none"}, "notes_on_the_results": {"notes": ["The basins leave out 10% of the cell, where the density is under 0.001 electrons per bohr³."]}, "run_times": {"this_property": ["Our DFT code, r²SCAN single point with Bader charges (34 atoms, 108 k-points): 12 s on 16 vCPUs (AMD EPYC)."]}}